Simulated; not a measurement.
{"material": "amorphous SiO₂/largely crystalline HfO₂ with an oxide layer of 75% Mg and 25% Sc", "family": "dipole layers between amorphous silica and largely crystalline hafnia", "design": {"dopant": "Mg", "codopant": "Sc", "share": 25}, "added_cations_1e14_per_cm2": {"Mg": 5.44, "Sc": 1.81}, "method": "Learned potentials made this structure. NEP89 quenched the two films, and PET-MAD relaxed them, and then, with every mass set to 25 u, melted the middle of the stack at 5000 K, held it at 3200 K for 4.5 ps, cooled it to 1400 K in 9 ps and then to 100 K, and relaxed it. r²SCAN at 500 eV (PAW, Γ point, dipole correction) then relaxed it for up to 12 steps, towards 0.12 eV/Å. Atoms tagged 0 stayed where the potentials put them, and those tagged 2 moved as one body. The undoped stacks' and crystalline oxides' values were calculated beforehand in the DFT code, with the same PAW files. A threshold shift is the vacuum step of a blank, which is the same stack with a layer of HfO₂, less this stack's.", "check_against_measurements": "This method missed its check: for six elements, differences between mean shifts were 0.32 V off, where 0.25 was allowed and predicting no change gives 0.44. That supports a large change's direction, and not its size. The other quantities are unchecked. Measured with Sc alone, in other stacks: −0.05 V for a whole film of its oxide, with fixed charge taken out (Adachi et al., ECS Transactions 11(4), 157, 2007).", "limits": "There is no silicon channel, gate metal or fixed charge, and the layer was put at the interface by hand. The potentials have no explicit long-range electrostatics. PET-MAD's energies favour large dipoles more than r²SCAN's do, so it probably exaggerates differences between layers. The slab's free faces can set its gap. The melt's height is fixed by an assumed volume for each oxide, which the added thickness mostly repeats.", "note": "This is one small glass. Its step scatters from glass to glass by 0.6 to 1.2 V, depending on the layer, so only the mean of many is a prediction. A state's shares are as the DFT code divides it among the atoms, and another division would give other shares.", "zero_of_the_shifts": "The blank only adds HfO₂ to HfO₂, which should shift nothing, yet its vacuum step lies 0.26 ± 0.05 V from that of the stack with no layer, for an unknown cause. So the zero of these shifts is unsure by about that much, and those from the blank were mostly more negative than the measured ones.", "threshold_shift_of_all_cells_V": {"mean": -0.385, "standard_error": 0.079, "cells": 128, "mean_from_the_stack_with_no_layer": -0.121}, "r2SCAN": {"vacuum_step_hafnia_less_silica_eV": -0.526, "slab_gap_eV": 4.192, "highest_filled_state_shares": {"Si": 0.0, "O": 0.94, "Hf": 0.06, "Sc": 0.0, "Mg": 0.0}, "lowest_empty_state_shares": {"Si": 0.04, "O": 0.39, "Hf": 0.15, "Sc": 0.38, "Mg": 0.05}, "threshold_shift_V": -1.002, "largest_force_left_eV_per_angstrom": 0.234, "dopants": {"Mg": {"effective_coordination_number": 4.16, "oxygen_bond_angstrom": 1.984, "share_of_its_oxygens_on_Si": 0.67, "share_of_its_oxygens_on_Hf": 0.62}, "Sc": {"effective_coordination_number": 5.36, "oxygen_bond_angstrom": 2.108, "share_of_its_oxygens_on_Si": 0.33, "share_of_its_oxygens_on_Hf": 0.78}}, "Si_O_Si_bridges": 38, "oxygens_on_one_Si": 20, "O_O_bonds": 0}, "structure_from_the_learned_potentials": {"cell_angstrom": [10.5, 10.5, 28.0], "elements": "Si O O O O O O O O O Si O Si O O Si Si Si O O O O Si O O O O O Si O O Si O O O Si Si O O O O O O O O Si O Si O O Si Si Si O Si Si Si Si O O Si O O Si O O O Si O O Si O O O Hf Hf Hf O O Hf Hf O O O O Hf O O O Hf O O Hf O O O Hf O O Hf Hf Hf O Hf O O O O Hf O Hf O O O Hf Hf O O O O Hf O Hf O Hf O O O O Hf O O O O O O O Hf O O O O Hf Hf Sc O O Mg Mg Mg O O O Mg Mg O O Sc O O Mg", "tags": "10111111100010110000100100100100111111000100100010111111100011001100011121121111111122221112121212122121122122222111212221212212122211211121122211111111111111111", "positions_angstrom": [[4.531, 3.663, 11.224], [1.604, 3.578, 8.48], [9.231, 1.505, 9.616], [0.191, 3.586, 10.531], [9.662, 4.011, 14.358], [8.33, 9.656, 9.705], [9.104, 7.831, 11.57], [5.47, 4.461, 10.154], [5.159, 9.387, 10.593], [5.848, 6.997, 8.843], [1.526, 3.075, 6.947], [8.261, 9.441, 5.216], [10.065, 2.128, 10.893], [1.726, 1.472, 6.882], [9.605, 10.24, 12.111], [9.432, 9.24, 10.866], [8.939, 3.014, 5.862], [4.393, 4.19, 6.889], [9.164, 0.213, 7.339], [5.529, 4.785, 5.831], [4.941, 2.134, 11.478], [5.599, 0.946, 6.044], [9.341, 0.075, 5.721], [3.021, 3.73, 15.337], [7.541, 5.536, 7.4], [2.897, 3.779, 6.283], [8.579, 0.545, 17.886], [0.413, 10.182, 5.459], [8.28, 0.438, 8.659], [2.243, 6.833, 14.462], [4.138, 5.215, 8.122], [7.196, 8.347, 5.848], [1.631, 5.711, 9.952], [6.766, 6.525, 11.856], [2.744, 0.023, 9.893], [2.539, 7.992, 13.339], [1.717, 9.311, 9.272], [9.042, 5.244, 12.008], [1.435, 9.415, 7.699], [3.192, 10.084, 5.811], [8.231, 4.339, 5.159], [0.959, 1.391, 11.456], [5.116, 2.912, 7.585], [6.744, 0.899, 8.374], [8.279, 6.491, 9.628], [7.1, 5.345, 5.841], [7.702, 2.66, 6.886], [7.386, 6.855, 8.344], [2.99, 8.271, 9.28], [7.171, 6.848, 5.16], [1.585, 4.087, 9.964], [4.894, 5.794, 9.408], [3.934, 0.612, 14.648], [9.091, 2.528, 12.138], [4.084, 9.521, 9.483], [8.827, 3.917, 12.978], [8.271, 6.476, 11.275], [1.708, 10.411, 6.443], [7.702, 8.119, 7.378], [9.097, 1.572, 5.07], [7.444, 1.658, 17.881], [6.081, 1.114, 17.117], [4.488, 10.1, 8.04], [6.295, 1.896, 7.183], [0.37, 9.12, 10.07], [4.144, 8.043, 13.163], [5.653, 8.899, 5.866], [4.717, 10.113, 6.431], [10.487, 3.394, 6.373], [2.332, 5.288, 12.384], [2.452, 6.337, 11.185], [2.965, 3.436, 10.654], [4.643, 6.007, 22.93], [3.003, 2.759, 17.961], [8.248, 7.646, 15.751], [6.082, 9.51, 21.403], [3.369, 5.151, 14.113], [4.835, 6.142, 15.173], [0.978, 6.094, 19.287], [10.141, 9.827, 17.351], [4.873, 6.182, 17.254], [0.854, 0.921, 17.23], [3.043, 5.719, 17.863], [8.435, 5.663, 18.192], [2.201, 6.009, 22.878], [0.831, 2.509, 21.398], [9.894, 9.509, 22.929], [4.967, 0.76, 21.112], [7.072, 7.84, 14.2], [9.223, 4.708, 16.194], [0.553, 4.024, 17.005], [10.216, 7.759, 21.115], [5.181, 9.719, 17.56], [4.968, 7.758, 21.116], [1.536, 9.1, 13.948], [10.217, 4.26, 21.114], [0.713, 0.298, 13.2], [2.201, 2.51, 22.871], [6.751, 2.375, 19.226], [8.748, 4.258, 22.506], [6.085, 2.509, 21.408], [7.096, 4.323, 18.721], [9.894, 6.008, 22.929], [7.448, 7.617, 18.849], [3.805, 0.092, 18.527], [4.967, 4.258, 21.115], [2.243, 0.757, 20.916], [8.903, 8.274, 17.8], [0.832, 6.01, 21.403], [2.201, 9.513, 22.876], [3.495, 4.257, 22.504], [7.452, 2.512, 22.885], [7.495, 4.254, 20.922], [0.395, 1.554, 14.538], [1.719, 4.284, 18.616], [2.123, 7.686, 18.657], [7.495, 0.764, 20.922], [1.201, 8.349, 17.096], [7.494, 7.759, 20.922], [4.642, 9.508, 22.927], [3.495, 0.757, 22.501], [0.922, 2.565, 19.384], [6.082, 6.008, 21.405], [8.055, 3.101, 17.258], [3.496, 7.757, 22.505], [7.452, 9.512, 22.876], [6.018, 6.089, 19.178], [2.245, 4.26, 20.917], [4.0, 8.005, 17.878], [8.746, 7.758, 22.505], [9.896, 2.508, 22.926], [10.216, 0.758, 21.111], [6.322, 9.288, 19.178], [5.504, 4.245, 17.395], [4.643, 2.506, 22.93], [4.612, 9.773, 15.375], [1.064, 9.578, 19.239], [2.086, 0.966, 18.808], [7.452, 6.01, 22.878], [6.392, 7.821, 16.952], [7.552, 5.651, 15.62], [2.244, 7.758, 20.921], [0.832, 9.509, 21.402], [8.748, 0.758, 22.506], [1.418, 2.414, 15.941], [9.923, 6.502, 15.679], [4.042, 6.452, 10.663], [5.921, 2.605, 13.146], [5.278, 8.107, 14.75], [6.71, 5.784, 13.831], [5.106, 1.75, 14.592], [7.261, 3.909, 13.358], [9.654, 9.204, 15.5], [0.743, 7.83, 15.332], [3.059, 1.337, 11.378], [4.69, 4.32, 12.734], [1.991, 7.75, 11.808], [4.486, 2.599, 16.569], [3.063, 1.181, 15.887], [3.03, 0.589, 13.256], [5.375, 7.842, 11.645]]}, "structure_after_r2SCAN": {"cell_angstrom": [10.5, 10.5, 28.0], "elements": "Si O O O O O O O O O Si O Si O O Si Si Si O O O O Si O O O O O Si O O Si O O O Si Si O O O O O O O O Si O Si O O Si Si Si O Si Si Si Si O O Si O O Si O O O Si O O Si O O O Hf Hf Hf O O Hf Hf O O O O Hf O O O Hf O O Hf O O O Hf O O Hf Hf Hf O Hf O O O O Hf O Hf O O O Hf Hf O O O O Hf O Hf O Hf O O O O Hf O O O O O O O Hf O O O O Hf Hf Sc O O Mg Mg Mg O O O Mg Mg O O Sc O O Mg", "tags": "10111111100010110000100100100100111111000100100010111111100011001100011121121111111122221112121212122121122122222111212221212212122211211121122211111111111111111", "positions_angstrom": [[4.318, 3.907, 11.329], [1.604, 3.578, 8.48], [9.118, 1.602, 9.542], [-0.018, 3.814, 10.361], [9.222, 4.129, 14.409], [8.262, 9.654, 9.66], [9.075, 7.916, 11.562], [5.374, 4.57, 10.274], [5.075, 9.562, 10.714], [5.848, 6.997, 8.843], [1.526, 3.075, 6.947], [8.261, 9.441, 5.216], [9.914, 2.348, 10.754], [1.726, 1.472, 6.882], [9.349, 10.394, 12.011], [9.36, 9.322, 10.828], [8.939, 3.014, 5.862], [4.393, 4.19, 6.889], [9.164, 0.213, 7.339], [5.529, 4.785, 5.831], [4.649, 2.358, 11.62], [5.599, 0.946, 6.044], [9.341, 0.075, 5.721], [2.291, 4.025, 15.255], [7.541, 5.536, 7.4], [2.897, 3.779, 6.283], [7.786, 0.882, 17.752], [0.413, 10.182, 5.459], [8.28, 0.438, 8.659], [1.537, 7.001, 14.288], [4.138, 5.215, 8.122], [7.196, 8.347, 5.848], [1.447, 5.89, 9.772], [6.631, 6.803, 11.792], [2.705, 0.189, 9.839], [2.029, 8.155, 13.222], [1.681, 9.449, 9.283], [8.793, 5.354, 12.052], [1.435, 9.415, 7.699], [3.192, 10.084, 5.811], [8.231, 4.339, 5.159], [0.775, 1.594, 11.291], [5.116, 2.912, 7.585], [6.744, 0.899, 8.374], [8.27, 6.531, 9.638], [7.1, 5.345, 5.841], [7.702, 2.66, 6.886], [7.386, 6.855, 8.344], [2.946, 8.408, 9.371], [7.171, 6.848, 5.16], [1.436, 4.274, 9.884], [4.822, 5.871, 9.434], [3.295, 0.923, 14.66], [8.987, 2.68, 12.048], [4.061, 9.638, 9.535], [8.562, 3.985, 12.936], [8.153, 6.617, 11.268], [1.708, 10.411, 6.443], [7.702, 8.119, 7.378], [9.097, 1.572, 5.07], [6.647, 1.992, 17.778], [5.253, 1.435, 17.094], [4.488, 10.1, 8.04], [6.295, 1.896, 7.183], [0.291, 9.348, 10.029], [3.645, 8.186, 13.188], [5.653, 8.899, 5.866], [4.717, 10.113, 6.431], [10.487, 3.394, 6.373], [2.015, 5.484, 12.24], [2.254, 6.523, 11.03], [2.784, 3.662, 10.678], [3.726, 6.378, 22.842], [2.098, 3.119, 17.875], [7.482, 7.948, 15.593], [5.165, 9.881, 21.316], [2.825, 5.421, 14.077], [3.975, 6.478, 15.348], [0.03, 6.46, 19.196], [9.35, 10.144, 17.179], [3.981, 6.536, 17.348], [0.022, 1.273, 17.093], [2.172, 6.081, 17.943], [7.537, 6.011, 17.886], [1.285, 6.38, 22.791], [-0.085, 2.88, 21.31], [8.977, 9.88, 22.842], [4.05, 1.131, 21.024], [6.318, 8.42, 14.036], [8.445, 5.03, 16.098], [-0.281, 4.372, 16.947], [9.299, 8.13, 21.028], [4.296, 10.093, 17.529], [4.051, 8.129, 21.029], [1.035, 9.299, 13.798], [9.301, 4.631, 21.026], [0.398, 0.564, 13.066], [1.285, 2.88, 22.784], [5.978, 2.734, 19.118], [7.831, 4.628, 22.419], [5.168, 2.88, 21.32], [6.284, 4.664, 18.622], [8.977, 6.379, 22.842], [6.61, 8.019, 18.736], [2.944, 0.539, 18.44], [4.051, 4.628, 21.028], [1.326, 1.127, 20.828], [8.077, 8.623, 17.665], [-0.084, 6.381, 21.316], [1.285, 9.883, 22.789], [2.578, 4.627, 22.416], [6.536, 2.882, 22.798], [6.578, 4.625, 20.835], [-0.14, 1.728, 14.395], [0.821, 4.638, 18.58], [1.222, 8.034, 18.589], [6.578, 1.135, 20.835], [0.424, 8.679, 16.949], [6.577, 8.129, 20.834], [3.726, 9.879, 22.84], [2.579, 1.128, 22.414], [0.008, 2.917, 19.298], [5.165, 6.378, 21.318], [7.217, 3.435, 17.111], [2.58, 8.128, 22.418], [6.535, 9.883, 22.789], [5.228, 6.455, 19.124], [1.328, 4.631, 20.83], [3.144, 8.377, 17.908], [7.83, 8.129, 22.418], [8.979, 2.878, 22.839], [9.299, 1.129, 21.024], [5.481, 9.647, 19.086], [4.655, 4.591, 17.393], [3.726, 2.877, 22.842], [3.893, 10.062, 15.382], [0.17, 9.925, 19.117], [1.177, 1.332, 18.715], [6.536, 6.381, 22.791], [5.578, 8.126, 16.84], [6.871, 5.952, 15.162], [1.328, 8.129, 20.834], [-0.085, 9.88, 21.314], [7.831, 1.129, 22.419], [0.625, 2.792, 15.82], [9.182, 6.81, 15.591], [3.837, 6.47, 10.586], [5.609, 2.568, 13.275], [4.583, 8.325, 14.903], [6.195, 5.661, 13.373], [4.451, 2.07, 14.654], [6.969, 3.85, 13.153], [8.892, 9.464, 15.348], [0.043, 8.094, 15.154], [2.818, 1.564, 11.305], [4.436, 4.665, 12.824], [1.673, 7.911, 11.643], [3.66, 2.93, 16.586], [2.314, 1.501, 15.802], [2.576, 0.832, 13.181], [5.518, 8.423, 12.206]]}, "run_times": ["melt and quench of 2 cells with the learned potential PET-MAD, 64 runs (161 atoms): 1,972 to 5,791 s each on 4 vCPUs (AMD EPYC, Intel Xeon).", "r²SCAN relaxation, 128 runs (161 atoms): 85 to 767 s each on 16 vCPUs (AMD EPYC, Intel Xeon).", "HSE06 single point, 4 runs (161 atoms): 411 to 1,130 s each on 16 vCPUs (AMD EPYC, Intel Xeon)."]}